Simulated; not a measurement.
{"formula": "FeSe2", "space_group": "Pa-3", "property": "orbital make-up of the electronic states", "method": {"name": "r²SCAN, with Löwdin's projections of the states", "program": "our DFT code", "known_error": "In our tests on 61 crystals, our DFT code and VASP agreed within 0.05 eV on a centre and 1 point on a share nine times in ten, but another choice of orbitals often changes a share by 10 to 60% of itself, and typically moves a centre by 0.1 eV, or by 0.3 for an early metal's d and 0.7 for a metal's p."}, "notes": ["Our DFT code projects the states on free atoms' orbitals, made orthogonal by Löwdin's method, and our own script averages over energy, so counts and shares are approximate.", "A shell's centre is the mean energy of the middle 80% of its filled states, over all its element's atoms, and its marks are the means around their 10% and 90% points. Its count includes its share of the bonds, so a formally empty shell has one too.", "Energies are from the valence-band top, and states are counted down to −12 eV, or −17 for Se 4p. A shell may have gaps between its marks, so its centre is a mean and needn't be a level. Weight in a distant band can pull a mark far out, and the centre too.", "The shares of the highest filled and the lowest empty state are means over any states that are degenerate with them. Those within 0.3 eV can differ, since a flatter band nearby can outweigh that state.", "The rest of the states lies in shells that aren't named, such as most elements' outer s, or in no orbital, as between the atoms. Most metals' empty p shells aren't projected on, so their neighbours' counts and shares take in part of that weight.", "These states are calculated without spin–orbit coupling, which would split Se 4p.", "The remaining notes are on the crystal's structure and ground state.", "A real form can lie above another if it is made at high pressure or temperature. DFT can also misrank two forms, as r²SCAN puts rutile above anatase, and hcp Co above bcc."], "caution": "The crystal's structure or ground state is in some doubt; see the notes after the results.", "structure": {"cell": {"a": 5.771}, "sites": [["Fe", "4a", 0, 0, 0], ["Se", "8c", 0.3775, 0.3775, 0.3775]], "relaxed_in": "r²SCAN", "starting_structure": "a calculated one from the Materials Project"}, "values": {"filled_shells": {"Fe 3d": {"electrons_per_atom": 6.9, "centre_eV": -0.84, "lower_mark_eV": -3.4, "upper_mark_eV": -0.1}, "Se 4p": {"electrons_per_atom": 4.3, "centre_eV": -3.91, "lower_mark_eV": -6.9, "upper_mark_eV": -1.5}}, "shares_within_0.3_eV_of_the_valence_band_top_percent": {"Fe 3d": 88, "Se 4p": 9, "the rest": 3}, "shares_within_0.3_eV_of_the_conduction_band_bottom_percent": {"Se 4p": 79, "Fe 3d": 13, "the rest": 7}, "shares_of_the_highest_filled_state_percent": {"Fe 3d": 89, "Se 4p": 8, "the rest": 3}, "shares_of_the_lowest_empty_state_percent": {"Se 4p": 92, "the rest": 8}}, "ground_state": {"method": "r²SCAN", "program": "our DFT code", "energy_above_hull_meV_per_atom": 52, "magnetic_order": "none"}, "notes_on_the_results": {"notes": ["The remaining notes are on the crystal's structure and ground state.", "Another structure of this formula, a measured one (COD 9017436) in space group Pnnm, lies 31 meV per atom below the crystal.", "In r²SCAN, a gap as narrow as this crystal's is often half the real one, or less."]}, "run_times": {"this_property": ["Our DFT code, r²SCAN single point with density of states (12 atoms, 5×5×5 k-mesh, 10×10×10 k-mesh for the density of states): 10 s on 16 vCPUs (AMD EPYC)."]}}